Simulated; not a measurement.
{"formula": "Pm2Cl3", "space_group": "C2/m", "property": "effective masses", "method": {"name": "r²SCAN+rVV10 without spin–orbit coupling or phonons, as the bare bands' conductivity masses, averaged over each edge's carriers at 300 K", "program": "Our DFT code and BoltzTraP2 26.3.1"}, "notes": ["A carrier's mass is the harmonic mean over directions.", "The distance to the next band is the least at one k-point, among the states within 0.1 eV of the edge.", "Real 4f levels, which are left out, can lie within the gap, and then take the place of a band edge.", "Coordinates of k are in the reciprocal axes of the conventional cell.", "The remaining notes are on the crystal's structure and ground state.", "Pm is calculated as trivalent, with its 4f electrons held in the core, so their moment and levels are left out. Its PAW file is pslibrary's, regenerated with an added f projector that was set by agreement with VASP.", "Going by its neighbours Nd and Sm, Pm is probably divalent in salts such as its diiodide, but is held trivalent here. This crystal's salt-forming anions can't take three electrons from each Pm, so it may really hold Pm²⁺, with another gap, volume and energy, or lie above a mixture that does."], "caution": "Some of these results are doubtful; see the notes after them.", "values": {"electron_mass_mₑ": 1.6, "electron_masses_by_direction_mₑ": {"along b": 0.97, "at 11° from the normal to the ab plane": 1.6, "at 11° from a": 5.4}, "electron_density_of_states_mass_mₑ": 3.6, "effective_density_of_conduction_states_at_300_K_per_cm3": 1.7e+20, "conduction_bottom_at": "near k = (1, 0.41, 0)", "distance_to_the_next_conduction_band_eV": 0.14, "hole_mass_mₑ": 2.9, "hole_masses_by_direction_mₑ": {"at 6° from a": 2.1, "along b": 2.1, "at 6° from the normal to the ab plane": 11}, "hole_density_of_states_mass_mₑ": 4.1, "effective_density_of_valence_states_at_300_K_per_cm3": 2.1e+20, "valence_top_at": "near k = (0, 0.41, 0.5)", "distance_to_the_next_valence_band_eV": 0.29}, "structure": {"cell": {"a": 15.289, "b": 3.967, "c": 10.276, "beta": 117.09}, "sites": [["Pm", "4i", 0.0917, 0, 0.4454], ["Pm", "4i", 0.3608, 0, 0.2034], ["Cl", "4i", 0.1562, 0, 0.0119], ["Cl", "4i", 0.269, 0, 0.382], ["Cl", "4i", 0.4504, 0, 0.7696]], "relaxed_in": "r²SCAN+rVV10", "starting_structure": "a calculated one from the Open Quantum Materials Database"}, "ground_state": {"method": "r²SCAN+rVV10", "program": "our DFT code", "energy_above_hull_meV_per_atom": 0, "magnetic_order_without_4f_moments": "none"}, "notes_on_the_results": {"notes": ["HSE06 puts the conduction bottom at zone-boundary point k = (0, 0, 0.5), so the electrons' masses may differ from these.", "The gap of these bands, 0.62 eV, is well under HSE06's, 1.08, so their edges may be other states than the real ones, or have other shapes."], "on_the_method": {"known_error": "These bands' gap is far from HSE06's, which our tests don't cover, and a light band's mass can then be off by a factor of two or more."}}, "run_times": {"this_property": ["Our DFT code, r²SCAN+rVV10 single point with band energies, 5 runs (10 atoms, 96 k-points): from 8 s (bands at 64 k-points) to 21 s (bands at 320 k-points) on 16 vCPUs (Intel Xeon), summing to 82 s.", "Our DFT code, r²SCAN+rVV10 single point with band energies (10 atoms, 96 k-points, bands at 2 k-points): 15 s on 4 vCPUs (Intel Xeon).", "BoltzTraP2, band interpolation and Boltzmann transport (10 atoms, 4 bands, 578 irreducible k-points): 8 s on 4 vCPUs (AMD EPYC).", "Together these used 23 vCPU-minutes."]}}